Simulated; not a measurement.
{"formula": "Ba2TiSnO6", "space_group": "Fm-3m", "property": "point defect", "of": {"defect": "Nb on Ti's site"}, "method": {"name": "HSE06 supercell at one k-point, with the atoms held where r²SCAN left them after a search in PBEsol, and corrected for its size", "program": "VASP 6.6.1, with our DFT code for the band gap and the permittivities, and pydefect 0.10.1 for the correction"}, "notes": ["Charges from +1 to −1 were calculated, in a supercell of 60 atoms whose images lie 9.9 Å apart. There, at one mean-value k-point, away from Γ, VASP relaxed nine defect structures with PBEsol, and then, with r²SCAN, the best at each charge that the defect held. A relaxation stops, often at its first step in the second functional, once it is predicted to gain under 4 meV more in the first or 8 meV in the second, and that gain is counted. One that runs out of steps may have up to 50 meV left. The size correction (after Kumagai and Oba) uses a static permittivity of 30.", "Only the nearest neighbours are listed, so longer bonds may be left out.", "In such a compound of Ti, HSE06's gap may be too wide as well as too narrow, and the levels' depths err with it.", "The remaining notes are on the crystal's structure and ground state.", "In a wide-gap oxide of Ti, V, Nb, Ta, Mo or W, the gap in r²SCAN is typically 0 to 15% below the measured edge of absorption, by our tests."], "caution": "Some of these results are doubtful; see the notes after them.", "structure": {"cell": {"a": 8.124}, "sites": [["Ba", "8c", 0.25, 0.25, 0.25], ["Ti", "4a", 0, 0, 0], ["Sn", "4b", 0.5, 0.5, 0.5], ["O", "24e", 0.2441, 0, 0]], "relaxed_in": "r²SCAN", "starting_structure": "a calculated one from the Alexandria database"}, "values": {"host_band_gap_eV": 4.48, "stable_charges": null, "transition_levels": [{"charges": "+1/0", "above_valence_band_eV": null, "below_conduction_band_eV": null}]}, "ground_state": {"method": "r²SCAN", "program": "our DFT code", "energy_above_hull_meV_per_atom": 0, "magnetic_order": "none"}, "notes_on_the_results": {"notes": ["VASP then ran HSE06 on three of the defect's structures and on the perfect cell, with the atoms held. Those are the states that were stable in r²SCAN or might become so, with any other spin that lay lowest in PBEsol but that neither of the two could hold, and the hybrid hasn't tested any other charge. The valence-band top is the perfect cell's highest level, moved by r²SCAN's step from its k-point to the true top, and the gap of 4.5 eV is HSE06's by our DFT code. These values leave out spin–orbit coupling, which hardly changes the ground state's gap.", "The study in r²SCAN has these doubts. An electron traps itself beside it by 0.73 eV, and in the perfect crystal by 0.59 eV, so the defect hardly binds it, and the energy and levels at a charge of 0 aren't counted. The hybrid ran only on its structures, so a level beside a charge of 0 isn't settled here either.", "As the Fermi level rises through the gap, the defect's charge seems to go from +1 to 0. (+1/0) isn't settled, and came out 3.91 eV above the valence-band top and 0.57 eV below the conduction-band bottom. No negative state was found to be stable in the gap (but no starting structure put a second electron into the first one's distortion).", "Counting from the valence-band top, the study from r²SCAN's energies, in the same gap, has (+1/0) at 3.75 eV. That study's energy at a charge of 0 isn't plain r²SCAN's, whose self-interaction tends to spread a carrier. The trapped electron's energy is taken from its orbital, as calculated in the same structure without that carrier. Not all of that study's levels are settled.", "At a charge of +1, it has 6 O at 2.00 Å, where Ti had 6 O at 1.98 Å. At a charge of 0, with one unpaired electron and 85% of the atoms' spin on one Nb, it has 6 O at 2.01 to 2.07 Å, where Ti had 6 O at 1.98 Å.", "With self-interaction taken out, the study in r²SCAN traps an electron 0.73 eV from the conduction-band bottom, at a charge of 0. Methods can differ by half an eV or more on such a carrier, even on one structure.", "Where Nb has a partly filled d or f shell, its levels are less sure, since its structures and spins come from semilocal functionals, and a hybrid too can misplace such a shell. At a charge of −1 the extra electrons spread widely from each of the search's usual starting structures that settled in PBEsol, whose conduction band lies too low. A DX centre isn't ruled out."], "on_the_method": {"known_error": "Twenty donors' levels were 0.13 eV from measured ones on average, but the eight deeper than 0.1 eV were 0.3 off and the worst 1.2."}}, "run_times": {"this_property": ["Our DFT code, HSE06 single point (10 atoms, 4×4×4 k-mesh): 8 s on 16 vCPUs (AMD EPYC).", "Our DFT code, r²SCAN single point with band energies (10 atoms, 5×5×5 k-mesh, bands at 4 k-points): 8 s on 4 vCPUs (Intel Xeon).", "Our DFT code, r²SCAN DFPT Γ-point phonons, permittivity and Born charges with their ground state (10 atoms, 4×4×4 k-mesh, further k-points of its own for the field's response): 24 s on 4 vCPUs (AMD EPYC).", "pydefect, finite-size charge corrections, 15 runs: 1 to 3 s each on 4 vCPUs (AMD EPYC), summing to 26 s.", "Its runs, timed or not, include those on the perfect crystal, and the semilocal search for the defect's structures."]}}